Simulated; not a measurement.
{"formula": "Sr2Pt2Si", "space_group": "C2/c", "property": "relaxed structure and formation energy", "method": {"name": "r²SCAN", "program": "our DFT code", "known_error": "On alloys and other crystals with few anions or none in our tests, it missed measured formation enthalpies by 0.05 eV per atom and volumes by 1.5% on average. Its competing phases and elements may have used any of our builds. Put on one zero, their energies agreed within 0.13 meV per atom in nine of ten, but about one magnetic run in fifty ended in another state."}, "notes": ["A learned potential took the relaxation's first steps, and DFT finished it. No distortion of lower symmetry was looked for, except any that an order of spins or orbitals brings, so the crystal may be unstable against one.", "The values with spin–orbit coupling rest on a further run, with no atom moved. All the others leave it out. In our tests on six compounds, our DFT code and VASP differed by 0.01 eV per atom on average in the coupling's effect on the formation energy.", "The hull is built from a list of measured and predicted phases of these elements, in the same method. Most of those were relaxed by a learned potential and then loosely by DFT, which in a few left the potential's cell as it was.", "In our tests the cohesive energies of 22 transition metals missed by 0.4 eV per atom on average, and a compound carries its elements' errors in proportion.", "The states at the Fermi level are averaged over about 0.1 eV.", "The formation energy is relative to fcc Sr (ferromagnetic in r²SCAN, unlike the real metal; the moments lower that metal by about 8 meV per Sr atom), fcc Pt and diamond Si.", "Our list of phases has no other structure of this formula, so none was compared."], "values": {"formation_energy_eV_per_atom": -0.956, "energy_above_hull_meV_per_atom": 62, "cohesive_energy_eV_per_atom": 4.88, "band_gap_eV": 0.0, "states_at_fermi_level_per_eV_per_atom": 0.4, "unenhanced_sommerfeld_coefficient_mJ_per_K2_per_mol_of_atoms": 0.95, "density_g_per_cm3": 8.55, "volume_Å3_per_atom": 23.05, "magnetic_order": "none", "formation_energy_with_spin_orbit_eV_per_atom": -0.932, "band_gap_with_spin_orbit_eV": 0.0, "states_at_fermi_level_with_spin_orbit_per_eV_per_atom": 0.38, "dimensions_of_bonding": 3, "is_polar": false, "nearest_neighbours_Å": {"Pt–Si": 2.49, "Sr–Pt": 3.12}, "neighbours": {"Sr": "6 Pt at 3.12 to 3.26 Å, 4 Si at 3.32 to 3.73 Å and 5 Sr at 3.66 to 3.78 Å", "Pt": "2 Si at 2.49 and 2.50 Å (111° apart), 2 Pt at 2.82 and 2.93 Å and 6 Sr at 3.12 to 3.26 Å", "Si": "4 Pt (2 at 2.49 and 2 at 2.50 Å) and 8 Sr at 3.32 to 3.73 Å"}, "lowest_mixture_of_other_formulas": [{"formula": "SrPtSi", "space_group": "P2_13", "share_of_atoms": 0.6, "formation_energy_eV_per_atom": -1.095, "structure_is_from": "the Materials Project"}, {"formula": "SrPt", "space_group": "P6_3/mmc", "share_of_atoms": 0.4, "formation_energy_eV_per_atom": -0.902, "structure_is_by_analogy": true}], "energy_above_that_mixture_meV_per_atom": 62}, "structure": {"cell": {"a": 9.819, "b": 5.995, "c": 7.976, "beta": 100.89}, "sites": [["Sr", "8f", 0.1539, 0.1202, 0.152], ["Pt", "8f", 0.1209, 0.3708, 0.5051], ["Si", "4e", 0, 0.5825, 0.25]], "relaxed_in": "r²SCAN", "before_relaxation": {"source": "a calculated one from the Alexandria database", "space_group": "C2/c", "cell": {"a": 9.873, "b": 6.03, "c": 8.011, "beta": 100.9}, "sites": [["Sr", "8f", 0.1537, 0.1207, 0.1525], ["Pt", "8f", 0.1215, 0.3703, 0.5046], ["Si", "4e", 0, 0.5866, 0.25]]}}, "notes_on_the_results": {"notes": ["No lower state came from starting with parallel spins."]}, "run_times": {"relaxation_and_ground_state": ["The learned potential PET-MAD, first guess at the structure, which DFT may not use (10 atoms): 17 s on 4 vCPUs (AMD EPYC).", "Our DFT code, r²SCAN single point, 2 runs (10 atoms): 13 s (144 k-points, light settings) and 15 s (48 k-points, spin-polarised) on 4 vCPUs (AMD EPYC).", "Our DFT code, r²SCAN single point, 3 runs (10 atoms): from 8 s (144 k-points, spin-polarised, light settings) to 12 s (405 k-points) on 16 vCPUs (AMD EPYC), summing to 30 s.", "Our DFT code, r²SCAN relaxation (10 atoms, 192 k-points, 5 steps): 14 s on 16 vCPUs (AMD EPYC).", "Our DFT code, r²SCAN single point with band energies (10 atoms, 196 k-points, bands at 297 k-points): 11 s on 16 vCPUs (AMD EPYC).", "Our DFT code, r²SCAN single point with density of states (10 atoms, 90 k-points, 720-point k-mesh for the density of states): 10 s on 16 vCPUs (AMD EPYC).", "Our DFT code, r²SCAN+SOC single point with density of states (10 atoms, 90 k-points, 720-point k-mesh for the density of states): 56 s on 16 vCPUs (AMD EPYC).", "Together these used 35 vCPU-minutes."]}}